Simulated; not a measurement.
{"subject": "GaN with P on 6.25% of the N sites (2.7×10²¹ cm⁻³)", "series": ["Dopants on 6.25% of the N sites of GaN (2.7×10²¹ cm⁻³)", "P on N in GaN"], "host": {"name": "GaN", "space_group": "P6_3mc", "conventional_vectors_ang": {"a": [1.592, 2.757, 0.0], "b": [1.592, -2.757, 0.0], "c": [0.0, 0.0, -5.184]}, "about": "Its lattice was relaxed beforehand in our DFT code, with r²SCAN.", "conduction_edge_at": "Γ", "valence_edge_at": "Γ"}, "cell": {"about": "One neutral dopant in a periodic cell with the undoped lattice, so the dopants form an ordered array, all of them substitutional, with no pairs, clusters or compensating defects. It doesn't show whether so much can be dissolved, or how much of it would be active in a real sample. In particular, one neutral dopant can't form a negative DX centre by taking another's electron.", "formula": "Ga16N15P", "nearest_dopants_apart_ang": 6.4, "vectors_ang": [[3.184, -5.515, 0.0], [-3.184, -5.515, 0.0], [0.0, 0.0, -10.369]]}, "structure": {"method": "r²SCAN in VASP 6.6.1 (our patched build), on a k-mesh of 4×4×4, shifted off Γ, with our own optimiser. PBEsol first relaxed 6 starts with no symmetry in a cell of 72 atoms: the dopant on its site, with its neighbours moved out or in, with a bond broken in either of two ways, and shaken. r²SCAN then relaxed the lowest few there, each with the symmetry that it nearly had, and the best once more with no symmetry and a bond stretched. The lowest, and up to three others that might be lower at this concentration, were then relaxed in this cell. A form with less symmetry is taken only if it's lower by about 0.03 eV. In r²SCAN, a dopant whose valence differs from the replaced atom's began with a moment, and unless one is given lost it, or was lower without it. A hybrid's own relaxation, which wasn't run, might trap a carrier that this leaves free.", "site": "N site, beside 4 Ga", "point_group": "3m", "keeps_the_site's_symmetry": true, "dopant's_move_ang": 0.07, "bonds_ang": ["Ga 2.147", "Ga 2.147", "Ga 2.147", "Ga 2.187"], "the_replaced_atom's_bonds_ang": ["Ga 1.946", "Ga 1.946", "Ga 1.946", "Ga 1.954"], "atoms_near_the_dopant_ang": ["P 0.000 0.000 0.000", "Ga 0.000 1.989 0.808", "Ga -1.723 -0.995 0.808", "Ga 1.723 -0.995 0.808", "Ga 0.000 0.000 -2.187"]}, "lattice_strain": {"method": "r²SCAN in VASP 6.6.1 (our patched build): the doped cell's stress, less the undoped cell's and corrected for the plane waves' cutoff and the forces left on its atoms, over the host's stiffness. This is the strain that would free the cell, to first order, averaged over the dopant's orientations. It includes the free carriers' own effect. The bands below are at the undoped lattice, and the gap's further change is the undoped host's under this strain, in r²SCAN.", "known_error": "Against measured lattices, for 17 dopants in Si, Ge, diamond, GaAs, GaSb and two oxides, the median error in the strain over the dopants' density was 0.25 Å³, or 9%, with every sign right, which passed our check. In those oxides, Nb's in SrTiO₃ was 1% too large, and Sn's in In₂O₃ 37% too small. It has no layered host.", "mean_linear_strain_percent": 1.348, "by_axis_percent": {"across c": 1.288, "along c": 1.466}, "linear_strain_over_the_dopants'_density_ang3": 4.91, "gap's_further_change_eV": -0.286}, "bands": {"method": "Each method is a self-consistent run in VASP 6.6.1 (our patched build) on the structure above, with a Gaussian smearing of 0.08 eV and no spin–orbit coupling. Our own script unfolds its orbitals by projecting them on the host's Bloch states. A doped cell's band edge is where most of the weight of the host's edge state has gone, so the dopant's own states may lie in the gap beyond it. Where the dopant splits degenerate states, an edge or valley is the mean of those that fold onto one k-point of the cell. Changes are from the same cell with no dopant, and an edge's own shift is against the mean potential at the cores of the host's atoms beyond the dopant's neighbours. A share on an atom is that of the weight within all the atoms' spheres. Carriers count as free where over half of their orbital (or 35%, if that gives a whole number of them) lies on the host's few states nearest the edge, or nearly all on its nearest dozen, and the edge itself holds some. Two filled orbitals that share one such state evenly count as one. The plane waves reach 430 eV, with the PAW files Ga_d_GW, N_GW and P_GW. The array folds host states near the conduction edge onto each other, and the dopant's self-consistent potential mixes them. The scattering potential is the root-mean-square matrix element between those that first become nearly level, about 1.21 eV from the edge and 0.61 Å⁻¹ apart, times the cell's volume. Where a second band is nearly level at the same wavevector, the mean includes the element with it too, which may be zero by symmetry. In the Born approximation the rate of scattering between them goes as its square. It isn't a mobility, and says nothing of scattering between other states. It's left out where the dopant mixes them strongly with further levels. Levels are from the doped cell's valence edge, and their ranges are over the k-points that were run. The dopant's own are the states with over a quarter of their weight on it, within the energies that were looked at. For these levels, an edge that isn't well defined is taken as the undoped cell's, aligned by the potential at the cores, or, in a cell with no free carriers or partly filled band, as its lowest empty level, if that is higher.", "known_error": "For 11 isovalent dopants in tetrahedral hosts and In₂O₃, HSE06's change of gap, with the lattice free, always had the measured sign, and a median error of 0.02 eV, or 18% (15 to 34% in the meta-GGAs). It missed our check on the differences between one host's dopants. In our tests on F in ZnO and Al in Si, a cutoff of 620 eV with finer grids moved the meta-GGAs' change of gap, Fermi level and mass by at most 1%. For Al in 54 atoms of Si, a finer k-mesh moved HSE06's by 3%, 1% and under 1%. The array's shape matters. For 147 dopants in two shapes of cell, scaled to one concentration, r²SCAN's change of gap differed by a median of 0.012 eV (28% of it), and for one in ten by over 0.04 eV, or more than its own size. ", "HSE06, a screened hybrid": {"k_mesh": "3×3×3, through Γ", "spin": "It was run without spin.", "outcome": "It gives no free carriers.", "undoped_gap_eV": 3.199, "conduction_edge": {"shift_eV": 0.076, "weight_kept_percent": 88, "on_the_dopant_percent": 1.1}, "valence_edge": {"note": "It isn't well defined, since the dopant spreads its weight over levels that lie well apart.", "split_between": [{"shift_eV": -0.256, "weight_percent": 56}, {"shift_eV": 0.896, "weight_percent": 37}]}, "gap_between_the_cell's_filled_and_empty_bands_at_the_k_points_run_eV": 2.38, "conduction_band_at_the_level_that_one_electron_for_each_dopant_would_reach": {"slope_over_the_undoped_band's": 1.0, "with_only_the_seven_nearest_put_down_to_the_array": 0.96, "with_the_array's_own_slowing": 0.9, "weight_kept_percent": 78, "on_the_dopant_percent": 0.8, "mostly_in_its_shell": "s", "on_the_replaced_atom_when_undoped_percent": 4.1}, "scattering_potential_for_electrons_eV_ang3": 42.0, "impurity_bands_in_the_gap": [{"range_at_its_few_k_points_eV": [-0.22, 0.9], "on_the_dopant_percent": 30, "on_its_neighbours_percent": 23, "can_hold_electrons": 2}], "energies_looked_at_eV": [-0.3, 6.8], "notes": ["Its k-mesh is too coarse to give a wide band's mean level or filling, and may part one such band into several entries."]}, "r²SCAN, a meta-GGA": {"k_mesh": "6×6×6, shifted off Γ", "spin": "It was run without spin.", "outcome": "It gives no free carriers.", "undoped_gap_eV": 2.327, "conduction_edge": {"shift_eV": 0.093, "weight_kept_percent": 88, "on_the_dopant_percent": 1.1}, "valence_edge": {"note": "It isn't well defined, since the dopant spreads its weight over levels that lie well apart.", "split_between": [{"shift_eV": -0.244, "weight_percent": 54}, {"shift_eV": 0.81, "weight_percent": 38}]}, "gap_between_the_cell's_filled_and_empty_bands_at_the_k_points_run_eV": 1.61, "conduction_band_at_the_level_that_one_electron_for_each_dopant_would_reach": {"slope_over_the_undoped_band's": 1.01, "with_only_the_seven_nearest_put_down_to_the_array": 0.97, "with_the_array's_own_slowing": 0.92, "weight_kept_percent": 81, "on_the_dopant_percent": 0.9, "mostly_in_its_shell": "p", "on_the_replaced_atom_when_undoped_percent": 4.1}, "scattering_potential_for_electrons_eV_ang3": 35.0, "impurity_bands_in_the_gap": [{"mean_eV": 0.32, "range_eV": [-0.27, 0.81], "filled_percent": 100, "on_the_dopant_percent": 28, "on_its_neighbours_percent": 24, "can_hold_electrons": 2}], "dopant's_own_levels": [{"shell": "p", "lies": "in the gap", "mean_eV": 0.29, "range_eV": [-0.42, 0.81], "filled_percent": 100, "on_the_dopant_percent": 28}], "energies_looked_at_eV": [-0.2, 5.9]}, "TASK, a meta-GGA made for band gaps": {"k_mesh": "6×6×6, shifted off Γ", "spin": "It was run without spin.", "outcome": "It gives no free carriers.", "undoped_gap_eV": 2.987, "conduction_edge": {"shift_eV": 0.074, "weight_kept_percent": 87, "on_the_dopant_percent": 1.1}, "valence_edge": {"note": "It isn't well defined, since the dopant spreads its weight over levels that lie well apart.", "split_between": [{"shift_eV": -0.25, "weight_percent": 54}, {"shift_eV": 0.837, "weight_percent": 39}]}, "gap_between_the_cell's_filled_and_empty_bands_at_the_k_points_run_eV": 2.223, "conduction_band_at_the_level_that_one_electron_for_each_dopant_would_reach": {"slope_over_the_undoped_band's": 1.0, "with_only_the_seven_nearest_put_down_to_the_array": 0.96, "with_the_array's_own_slowing": 0.91, "weight_kept_percent": 79, "on_the_dopant_percent": 0.8, "mostly_in_its_shell": "s", "on_the_replaced_atom_when_undoped_percent": 4.0}, "scattering_potential_for_electrons_eV_ang3": 45.0, "impurity_bands_in_the_gap": [{"mean_eV": 0.33, "range_eV": [-0.27, 0.84], "filled_percent": 100, "on_the_dopant_percent": 28, "on_its_neighbours_percent": 24, "can_hold_electrons": 2}], "dopant's_own_levels": [{"shell": "p", "lies": "in the gap", "mean_eV": 0.3, "range_eV": [-0.44, 0.84], "filled_percent": 100, "on_the_dopant_percent": 28}], "energies_looked_at_eV": [-0.2, 6.6]}, "LAK, a meta-GGA made for gaps and bonding": {"k_mesh": "6×6×6, shifted off Γ", "spin": "It was run without spin.", "outcome": "It gives no free carriers.", "undoped_gap_eV": 2.704, "conduction_edge": {"shift_eV": 0.089, "weight_kept_percent": 88, "on_the_dopant_percent": 1.1}, "valence_edge": {"note": "It isn't well defined, since the dopant spreads its weight over levels that lie well apart.", "split_between": [{"shift_eV": -0.246, "weight_percent": 53}, {"shift_eV": 0.769, "weight_percent": 40}]}, "gap_between_the_cell's_filled_and_empty_bands_at_the_k_points_run_eV": 2.025, "conduction_band_at_the_level_that_one_electron_for_each_dopant_would_reach": {"slope_over_the_undoped_band's": 1.0, "with_only_the_seven_nearest_put_down_to_the_array": 0.97, "with_the_array's_own_slowing": 0.92, "weight_kept_percent": 81, "on_the_dopant_percent": 0.9, "mostly_in_its_shell": "s", "on_the_replaced_atom_when_undoped_percent": 4.0}, "scattering_potential_for_electrons_eV_ang3": 36.0, "impurity_bands_in_the_gap": [{"mean_eV": 0.29, "range_eV": [-0.29, 0.77], "filled_percent": 100, "on_the_dopant_percent": 28, "on_its_neighbours_percent": 24, "can_hold_electrons": 2}], "dopant's_own_levels": [{"shell": "p", "lies": "in the gap", "mean_eV": 0.26, "range_eV": [-0.43, 0.77], "filled_percent": 100, "on_the_dopant_percent": 28}], "energies_looked_at_eV": [-0.2, 6.3]}, "agreement": "The methods agree on the number of free carriers."}, "run_times": ["PBEsol relaxation of a doped cell in VASP, 6 runs (72 atoms): 224 to 395 s each on 8 vCPUs (AMD EPYC).", "r²SCAN relaxation of a doped cell in VASP, 2 runs (72 atoms): 546 to 2,062 s each on 32 vCPUs (Intel Xeon).", "r²SCAN relaxation of a doped cell in VASP (32 atoms): 756 s on 16 vCPUs (AMD EPYC).", "r²SCAN stress of the doped cell in VASP (32 atoms): 877 s on 16 vCPUs (AMD EPYC).", "r²SCAN stress of the undoped cell in VASP (32 atoms): 796 s on 16 vCPUs (AMD EPYC).", "r²SCAN bands of the doped cell in VASP (32 atoms): 496 s on 16 vCPUs (AMD EPYC).", "r²SCAN bands of the undoped cell in VASP (32 atoms): 345 s on 16 vCPUs (AMD EPYC).", "TASK bands of the doped cell in VASP (32 atoms): 934 s on 16 vCPUs (AMD EPYC).", "TASK bands of the undoped cell in VASP (32 atoms): 553 s on 16 vCPUs (AMD EPYC).", "LAK bands of the doped cell in VASP (32 atoms): 461 s on 16 vCPUs (AMD EPYC).", "LAK bands of the undoped cell in VASP (32 atoms): 384 s on 16 vCPUs (AMD EPYC).", "HSE06 bands of the doped cell in VASP (32 atoms): 2,931 s on 32 vCPUs (AMD EPYC).", "HSE06 bands of the undoped cell in VASP (32 atoms): 2,737 s on 32 vCPUs (AMD EPYC)."]}